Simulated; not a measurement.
{"formula": "BaSr2SnO5", "space_group": "Immm", "property": "elastic stiffness", "method": {"name": "r²SCAN, from the stresses under strains of about 1% with the atoms relaxed, at 0 K", "program": "dft", "known_error": "In our tests of r²SCAN on semiconductors and insulators without moments, the bulk modulus was typically 6% from the measured one (167 crystals), and the shear modulus 4%, mostly too high (57)."}, "notes": ["The constants are the independent ones, in Voigt's notation, with x along a and y in the plane of a and b.", "The first three moduli are a polycrystal's, as Hill's means of Reuss's and Voigt's bounds, and they give the sound speeds and the Debye temperature. The hydrostatic bulk modulus is a single crystal's, in the limit of zero pressure. The minimum conductivity is Cahill's estimate of what vibrations alone would carry in the same solid fully disordered, at high temperature, and isn't the crystal's.", "An elastically stable crystal can still have unstable vibrations.", "The values leave out spin–orbit coupling.", "The remaining notes are on the crystal's structure and ground state.", "The gap in r²SCAN is typically 20 to 30% too narrow, by our tests."], "values": {"bulk_modulus_GPa": 109, "shear_modulus_GPa": 54.3, "young_modulus_GPa": 140, "poisson_ratio": 0.29, "elastically_stable": true, "elastic_constants_GPa": {"C11": 213, "C12": 44.6, "C13": 71.2, "C22": 200, "C23": 58.1, "C33": 226, "C44": 52.0, "C55": 61.2, "C66": 25.8}, "density_g_per_cm3": 5.85, "hydrostatic_bulk_modulus_GPa": 109, "bulk_modulus_bounds_GPa": [109, 110], "shear_modulus_bounds_GPa": [49.8, 58.8], "universal_anisotropy_index": 0.91, "bulk_over_shear_modulus": 2.01, "young_moduli_along_x_y_z_GPa": [187, 182, 192], "linear_compressibilities_along_x_y_z_per_TPa": [3.09, 3.57, 2.53], "longitudinal_sound_speed_km_per_s": 5.57, "transverse_sound_speed_km_per_s": 3.05, "mean_sound_speed_km_per_s": 3.4, "debye_temperature_K": 400, "minimum_lattice_thermal_conductivity_W_per_m_K": 1.0}, "structure": {"cell": {"a": 4.035, "b": 6.058, "c": 11.865}, "sites": [["Ba", "2a", 0, 0, 0], ["Sr", "4j", 0.5, 0, 0.2845], ["Sn", "2c", 0.5, 0.5, 0], ["O", "2d", 0.5, 0, 0.5], ["O", "8l", 0, 0.237, 0.3716]], "relaxed_in": "r²SCAN", "starting_structure": "a calculated one from the Alexandria database"}, "ground_state": {"method": "r²SCAN", "program": "dft", "energy_above_hull_meV_per_atom": 14, "magnetic_order": "none"}, "run_times": {"this_property": ["r²SCAN relaxation in a fixed cell for the elastic constants, 6 runs (9 atoms, 128 k-points): from 8 s to 14 s (both of those: 4 steps) on 16 vCPUs (AMD EPYC), summing to 64 s.", "r²SCAN relaxation in a fixed cell for the elastic constants (9 atoms, 128 k-points, 1 step): 10 s on 4 vCPUs (AMD EPYC).", "Together these used 18 vCPU-minutes."]}}